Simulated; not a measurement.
{"formula": "Mn2(SO4)(OH)2", "space_group": "C2/c", "property": "electric field gradients and quadrupole couplings", "method": {"name": "r²SCAN+U (U = 1.7 eV on Mn)", "program": "dft", "known_error": "In our tests on 74 crystals, none a known magnet or with a U, 83 quadrupole couplings lay typically 10% from the measured ones, but small ones can be far off, and in four salts with nearly degenerate d orbitals Fe's Mössbauer splittings were mostly 1.6 to 3 times too large."}, "notes": ["The gradients are for atoms at rest. Vzz is the tensor's principal value of largest size. A coupling is the size of eQVzz/h, for the isotope's tabulated quadrupole moment Q (Stone, IAEA, INDC(NDS)-0833, 2021). A site's number counts its element's sites in the structure's order.", "The gradients are those of the magnetic state, whose order, uneven filling of the orbitals or slight distortion can give a site a gradient or an asymmetry that the structure's symmetry forbids. Where it makes a site's atoms differ, the largest is given. An NQR line leaves out the hyperfine field of that order, which would split it.", "Our tests had no ²H. Where water or a CH₃, NH₃ or NH₄ group turns, a measured coupling is an average, and can be far smaller.", "The remaining notes are on the crystal's structure and ground state.", "In our tests on oxides of divalent Mn or Ni, the gap in r²SCAN with a U was mostly too narrow, by up to 1.8 eV.", "r²SCAN+U can choose the wrong magnetic order, or give one to a crystal that really has none."], "values": {"sites": {"Mn": {"Vzz_1e21_V_per_m2": -6.27, "asymmetry": 0.44, "Vzz_axis": "towards a neighbouring O", "isotope": "55Mn", "quadrupole_coupling_size_MHz": 50.1, "highest_NQR_line_MHz": 14.5}, "H": {"Vzz_1e21_V_per_m2": 3.98, "asymmetry": 0.02, "isotope": "2H", "quadrupole_coupling_size_MHz": 0.275, "highest_NQR_line_MHz": 0.208}, "S": {"Vzz_1e21_V_per_m2": -0.9, "asymmetry": 0.66, "isotope": "33S", "quadrupole_coupling_size_MHz": 1.51, "highest_NQR_line_MHz": 0.807}, "O1": {"Vzz_1e21_V_per_m2": 13.7, "asymmetry": 0.2, "isotope": "17O", "quadrupole_coupling_size_MHz": 8.5, "highest_NQR_line_MHz": 2.53}, "O2": {"Vzz_1e21_V_per_m2": 13.9, "asymmetry": 0.21, "isotope": "17O", "quadrupole_coupling_size_MHz": 8.63, "highest_NQR_line_MHz": 2.57}, "O3": {"Vzz_1e21_V_per_m2": 9.94, "asymmetry": 0.21, "isotope": "17O", "quadrupole_coupling_size_MHz": 6.15, "highest_NQR_line_MHz": 1.83}}}, "structure": {"cell": {"a": 11.275, "b": 7.486, "c": 6.138, "beta": 115.2}, "sites": [["Mn", "8f", 0.2509, 0.0975, 0.3187], ["H", "8f", 0.0921, 0.3619, 0.1959], ["S", "4e", 0, 0.8136, 0.25], ["O", "8f", 0.0482, 0.2981, 0.6066], ["O", "8f", 0.1092, 0.0712, 0.9149], ["O", "8f", 0.1855, 0.3668, 0.298]], "relaxed_in": "r²SCAN+U (U = 1.7 eV on Mn)", "starting_structure": "a measured one from the Crystallography Open Database"}, "ground_state": {"method": "r²SCAN+U", "program": "dft", "energy_above_hull_meV_per_atom": 0, "magnetic_order": "antiferromagnetic"}, "notes_on_the_results": {"notes": ["By Löwdin's projections, Mn's d orbitals hold 5.20 electrons, and dxy + dx²−y² − (dxz + dyz)/2 − dz² is −0.04, with z along the axis of Vzz. These counts move charge from anions to cations, so they compare only between sites with like neighbours, and to about 0.03 electron. A positive imbalance makes Vzz more positive, but uneven p orbitals, which aren't counted, often outweigh it."]}, "run_times": {"this_property": ["r²SCAN+U single point with electric field gradients (44 atoms, 90 k-points, spin-polarised): 73 s on 16 vCPUs (AMD EPYC).", "r²SCAN+U single point (44 atoms, 90 k-points, spin-polarised): 70 s on 16 vCPUs (AMD EPYC).", "Together these used 38 vCPU-minutes."]}}